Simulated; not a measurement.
{"formula": "CaIn2P2", "space_group": "P6_3/mmc", "property": "large polarons", "method": {"name": "r²SCAN, by Fröhlich's model and Feynman's solution of it, from the band masses, the Born charges and the vibrations at Γ", "program": "dft", "known_error": "In our tests on six simple semiconductors and halides, the electrons' coupling lay within 20% of the value that follows from measurements in five (listed by Devreese, arXiv:cond-mat/0004497) and was half of it in CuCl (whose measured phonon we took from memory), and holes, edges of d or f bands and compounds of Pb, Bi or Po weren't tested."}, "notes": ["Spin–orbit coupling is left out. Where the edge is made of the p, d or f levels of In, it can change a mass severalfold, and the other values change with the mass.", "Masses are in electron masses, at the polar phonons' energy from each band edge, and α is the Fröhlich coupling. The model leaves out short-range forces, which can trap a carrier whatever its α."], "caution": "Some of these results are doubtful; see the notes after them.", "structure": {"cell": {"a": 4.048, "c": 17.479}, "sites": [["Ca", "2a", 0, 0, 0], ["In", "4f", "1/3", "2/3", 0.1701], ["P", "4f", "1/3", "2/3", 0.6027]], "relaxed_in": "r²SCAN", "starting_structure": "a measured one from the Crystallography Open Database"}, "values": {"electron_frohlich_coupling": 0.393, "electron_polaron_binding_meV": 15, "electron_polaron_mass_m_e": 0.29, "hole_frohlich_coupling": 0.401, "hole_polaron_binding_meV": 16, "hole_polaron_mass_m_e": 0.22, "mean_longitudinal_polar_phonon_meV": 39}, "ground_state": {"method": "r²SCAN", "program": "dft", "energy_above_hull_meV_per_atom": 0, "magnetic_order": "none"}, "notes_on_the_results": {"notes": ["ε∞ is 10.13 and ε₀ is 17.1, and 1/ε∞ − 1/ε₀, as a mean over directions, is 0.0401. The longitudinal polar modes that screen most lie at about 39 meV.", "Electrons, at M: the conductivity mass is 0.27, and α uses ⟨√m⟩² = 0.28. Summed over the polar modes, α is 0.39, and with a mean phonon of 39 meV the length √(ħ/2mω) is 18.8 Å. The polaron is bound by 15.4 meV, and its mass is 0.29.", "Holes, at Γ: the conductivity mass is 0.20, and α uses ⟨√m⟩² = 0.29. Summed over the polar modes, α is 0.40, and with a mean phonon of 39 meV the length √(ħ/2mω) is 18.2 Å. The polaron is bound by 15.8 meV, and its mass is 0.22. With the band's anisotropy, the coupling is taken to add to the polaron's mass as α = 0.62 would in a round band. By direction and band, the masses run from about 0.075 to 0.78 or more, so one mass stands for them only roughly.", "With so narrow a calculated gap, ε∞ and a light band's mass can be far off, and the polarons' values with them.", "The remaining notes are on the crystal's structure and ground state.", "At its size, the gap in r²SCAN is typically 20 to 40% too narrow, by our tests, and can be under half the real one."]}, "run_times": {"this_property": ["r²SCAN DFPT Γ-point phonons, permittivity and Born charges with their ground state (10 atoms, 128 k-points, 128-point k-mesh for the density and further k-points of its own for the field's response): 95 s on 16 vCPUs (Intel Xeon).", "r²SCAN single point with band energies, 2 runs (10 atoms, 128 k-points): 12 s (bands at 49 k-points) and 13 s (bands at 42 k-points) on 4 vCPUs (AMD EPYC).", "Together these used 27 vCPU-minutes."]}}